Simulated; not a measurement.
{"formula": "LaY6In", "space_group": "P4/mmm", "property": "a calculation that gave no result", "of": {"calculation": "magnetocrystalline anisotropy", "settings": {"functional": "r2SCAN", "self-consistent": false}}, "method": {"name": "magnetocrystalline anisotropy, for the crystal as relaxed in r²SCAN", "program": "dft"}, "notes": ["The remaining notes are on the crystal's structure and ground state.", "r²SCAN can give a metal moments that are too large, or that the real one lacks, and can choose the wrong order."], "caution": "The crystal's structure or ground state is in some doubt; see the notes after the results.", "structure": {"cell": {"a": 5.048, "c": 9.992}, "sites": [["La", "1a", 0, 0, 0], ["Y", "1c", 0.5, 0.5, 0], ["Y", "1d", 0.5, 0.5, 0.5], ["Y", "4i", 0, 0.5, 0.2602], ["In", "1b", 0, 0, 0.5]], "relaxed_in": "r²SCAN", "starting_structure": "a calculated one from the Alexandria database"}, "ground_state": {"method": "r²SCAN", "program": "dft", "energy_above_hull_meV_per_atom": 81, "magnetic_order": "ferrimagnetic", "kind_of_order_is_decided_in_this_method": false}, "notes_on_the_results": {"notes": ["The anisotropy is not settled, since the spins' response to spin–orbit coupling could not be solved.", "The remaining notes are on the crystal's structure and ground state.", "The magnetic order is undecided, since the lowest states are too close to rank with confidence.", "In its magnetic order, a distortion shifts atoms by up to 0.04 Å, which is averaged out in the structure that is given."]}, "run_times": {"this_calculation": ["r²SCAN single point with force-theorem magnetic anisotropy, stopped by an error (8 atoms, 144 k-points, spin-polarised): 64 s on 16 vCPUs (AMD EPYC)."]}}